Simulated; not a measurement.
{"formula": "PaMo6S8", "space_group": "R-3", "property": "magnetic ordering temperature, exchange couplings and magnons", "method": {"name": "r²SCAN fit to collinear orders' energies, with a classical Monte Carlo", "program": "The DFT code and UppASD 6.0.2", "known_error": "Our tests had too few crystals with such spins to give its error."}, "notes": ["These values belong to the calculated collinear order, which may well not be the real one, and another order would have others.", "The couplings are from the energies of collinear orders, with the relaxed crystal held. 6 runs were made, in cells of up to 30 atoms. The k-meshes have 40 to 50 points. The order's distortion, which is averaged out of the structure, is left out of these runs too. It lowers the calculated order, so the model can understate that order's stability and its ordering temperature.", "The Curie–Weiss temperature is much rougher than an ordering temperature, and can have the wrong sign where couplings compete.", "With the same couplings, quantum spins S would have mean-field and Curie–Weiss temperatures (S + 1)/S times as large as these classical ones.", "The remaining notes are on the crystal's structure and ground state.", "Few compounds of Pa have been made, so a missing competing phase is likelier than usual.", "A partly filled 5f shell has several states in r²SCAN, and a calculation can end in one that is up to 0.1 eV per atom above the lowest, with another gap and another ranking of the magnetic orders.", "r²SCAN puts the filled 5f levels of protactinium too high and the empty ones too low, so the real gap may be much wider than r²SCAN's.", "With spin–orbit coupling a gap in r²SCAN is usually too narrow, so it needn't be nearer the real one than the gap without.", "r²SCAN can choose the wrong magnetic order, or give one to a crystal that really has none."], "caution": "Some of these results are doubtful; see the notes after them.", "structure": {"cell": {"a": 9.098, "c": 11.389}, "sites": [["Pa", "3a", 0, 0, 0], ["Mo", "18f", 0.0181, 0.1762, 0.4034], ["S", "6c", 0, 0, 0.2399], ["S", "18f", 0.0044, 0.6228, 0.7489]], "relaxed_in": "r²SCAN", "starting_structure": "a calculated one from the Open Quantum Materials Database"}, "values": {"curie_temperature_K": null}, "ground_state": {"method": "r²SCAN", "program": "dft", "energy_above_hull_meV_per_atom": 0, "magnetic_order": "ferromagnetic", "kind_of_order_is_decided_in_this_method": false}, "notes_on_the_results": {"notes": ["Those differ slightly, which adds to the error of any difference between the runs, and can by itself fail a check.", "The fit is too poor for any of the figures below to be given as a value. Such a misfit comes from couplings of more than two spins, from orbitals that are filled differently in different orders, or from longer couplings than could be fitted.", "They are fitted to E = −Σ J e·e over pairs of unit vectors, so a positive J favours parallel spins. There are 2 couplings, out to 9.1 Å, which take in those of longer bonds. The fit misses the energies by 3.3 meV per spin, where those energies span 22 meV per spin. The spins are Pa 1.0 μB, by the orders' net moments. Spin–orbit coupling is left out, and the functional describes the f moments of Pa badly, so what follows may be far from the truth.", "The chief couplings in meV, each with the first atom's number of such neighbours: Pa–Pa +3.26 (6 at 6.48 Å), −2.39 (6 at 9.10 Å).", "All of one atom's couplings add up to: Pa +5.21 meV.", "Cooled in UppASD, the model ends in a spiral or canted state, 3.2 meV per spin below this order. That gain is 55.2% of the cooled state's energy. In that state the Pa–Pa pairs at 6.48 Å that are parallel in this order have a mean cosine of +0.46, and the Pa–Pa pairs at 9.10 Å that are parallel in this order have a mean cosine of −0.19. The gain is under twice what the fit misses its own energies by, so it doesn't show which state is really lower.", "In a classical Monte Carlo (UppASD) the cooled state orders at 25 K, against 45 K in mean field. That state isn't the collinear order that was calculated. Many other orders have almost the same energy, and the order in which the simulated sample began may only be frozen in, so the Monte Carlo's figure is an upper bound. The Curie–Weiss temperature is +20 K for these classical spins.", "The remaining notes are on the crystal's structure and ground state.", "The ground state's moments on protactinium are the spins alone, without the orbital moments that spin–orbit coupling brings. The real moments on protactinium, and their order, may be quite different, or they may vanish.", "The magnetic order is undecided, since the lowest states are too close to rank with confidence.", "The gap depends on the order: in r²SCAN and on the same k-points, another state, with opposed spins and no net moment, has a gap that is 0.10 eV wider.", "A distortion to a lower symmetry strains the crystal by up to 0.4%, which is averaged out in the structure that is given."]}, "run_times": {"this_property": ["r²SCAN single point, 4 runs (30 atoms, 40 k-points, spin-polarised): 31 to 79 s each on 16 vCPUs, summing to 3.7 min.", "r²SCAN single point, 2 runs (30 atoms, 50 k-points, spin-polarised): 63 s to 2.0 min each on 16 vCPUs (Intel Xeon).", "UppASD, classical Heisenberg Monte Carlo temperature scan with the model's ground state (1 spin and 6 couplings per cell, supercells of some thousands of spins): 32 s on 16 vCPUs (AMD EPYC).", "Together these used 1.9 vCPU-hours."]}}